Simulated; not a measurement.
{"formula": "PdPt2Cu", "space_group": "P4/mmm", "property": "magnetic ground state among collinear orders", "method": {"name": "r²SCAN", "program": "dft", "known_error": "On metals with no moment on V to Ni or in an f shell in our tests, it told rightly whether a magnet has a net moment or is an antiferromagnet in 4 of 7, gave moments to 7 of 18 that have no magnetic order, and made weak magnets' moments several times too large. Its competing phases and elements may have used any of our builds. Put on one zero, their energies agreed within 0.13 meV per atom in nine of ten, but about one magnetic run in fifty ended in another state."}, "notes": ["The moments are spins alone, and a site's is that within a sphere whose radius is about 0.4 of its atom's shortest bond.", "The values with spin–orbit coupling rest on a further run, with no atom moved and the spins started along c. All the others leave it out."], "caution": "Some of these results are doubtful; see the notes after them.", "structure": {"cell": {"a": 2.742, "c": 7.598}, "sites": [["Pd", "1a", 0, 0, 0], ["Pt", "2h", 0.5, 0.5, 0.2642], ["Cu", "1b", 0, 0, 0.5]], "relaxed_in": "r²SCAN", "starting_structure": "a calculated one, made by putting other elements into a structure from the Materials Project or the Crystallography Open Database and relaxing it with the learned potential PET-OMat"}, "values": {"magnetic_order": "ferromagnetic", "kind_of_order_is_decided_in_this_method": false, "net_moment_μB_per_formula_unit": 0.47, "magnetisation_T": 0.095, "site_moments_μB": {"Pd": 0.18, "Pt": 0.13, "Cu": 0.05}, "spin_polarisation_at_fermi_level_percent": -20, "with_spin_orbit": {"sizes_of_spin_moments_μB": {"Pd": 0.0}, "net_spin_moment_μB_per_formula_unit": 0.0}, "without_it_on_the_same_k_points": {"sizes_of_spin_moments_μB": {"Pd": 0.17}, "net_spin_moment_μB_per_formula_unit": 0.44}, "list_of_orders": [{"order": "parallel spins", "energy_meV_per_magnetic_atom": 0}, {"order": "no moments", "energy_meV_per_magnetic_atom": 0.6}]}, "ground_state": {"method": "r²SCAN", "program": "dft", "energy_above_hull_meV_per_atom": 28}, "notes_on_the_results": {"notes": ["By their coarse meshes of k-points, the list's energies can be several meV off.", "The polarisation is averaged over about 0.1 eV, and is negative since it favours the minority spin.", "Another structure of this formula, one built by analogy with a form of LiPdPt₂, in space group Imma, lies 28 meV per atom below the crystal.", "The magnetic order is undecided, since the lowest states are too close to rank with confidence. One of them has no moments, and the values are for another. DFT often gives a metal weak moments that the real one lacks, so this one's may not be real.", "This is the lowest state found from eight collinear starts. The list's distances and energies, per Pd or Pt atom, are from rougher runs with fewer k-points, on the structure relaxed from parallel spins. With the two compared states relaxed and with the full k-points, the best other state lies 0.5 meV per Pd or Pt atom higher.", "Its states at the Fermi level have no value with spin–orbit coupling, since the ground state and the further runs with it and without it don't all have the same net moment, which may or may not be the coupling's doing.", "The moments vanish in a run with spin–orbit coupling, so the magnetic order that is given may exist only without it."]}}